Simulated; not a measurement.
{"formula": "Sr3CaF8", "space_group": "I4/mmm", "property": "Seebeck coefficient against doping and temperature", "of": {"carriers": "electrons"}, "method": {"name": "Boltzmann equation at a constant relaxation time, on r²SCAN's bands with spin–orbit coupling", "program": "The DFT code and BoltzTraP2 26.3.1", "known_error": "In our only tests with gaps over 1 eV in r²SCAN, on three oxides and TiCoSb, whose gaps reach 2.2 eV, it fell short of all 14 measured coefficients, typically by a third."}, "notes": ["BoltzTraP2 interpolated the bands from 99 k-points that symmetry leaves distinct, and misses further points near the edges by about 3 meV.", "Each mass is that of one parabolic band with as many electrons and the same conductivity or Seebeck coefficient.", "The values without an axis are for grains of all orientations side by side.", "While one sign of carrier conducts, the coefficient depends on how the relaxation time changes with energy, and not on its length. The second set of values has scattering in proportion to the density of states, which in doped crystals missed measurements by more, nearly always falling short, and sometimes had the wrong sign.", "The highest power factor is sought among the dopings of 10¹⁷ to 10²¹ per cm³ that give the coefficient the carriers' own sign, and leave the Fermi level within 0.5 eV of the gap.", "Doping only moves the Fermi level in the static crystal's bands, which is crude at 10²¹ per cm³. Phonon drag and polarons are left out, and whether the crystal can be so doped or so heated isn't calculated.", "The remaining notes are on the crystal's structure and ground state.", "The gap of a halide in r²SCAN is typically 25 to 35% too narrow, by our tests."], "caution": "Some of these results are doubtful; see the notes after them.", "structure": {"cell": {"a": 5.707, "c": 11.401}, "sites": [["Sr", "2a", 0, 0, 0], ["Sr", "4d", 0, 0.5, 0.25], ["Ca", "2b", 0, 0, 0.5], ["F", "16m", 0.243, 0.243, 0.3781]], "relaxed_in": "r²SCAN", "starting_structure": "a calculated one from the Alexandria database"}, "values": {"net_doping_per_cm3": [1e+18, 1e+19, 1e+20, 1e+21], "seebeck_coefficient_microvolt_per_K": {"300 K": [-416, -224, -74, null], "600 K": [-506, -310, -133, null], "900 K": [-559, -362, -176, null]}, "seebeck_coefficient_with_scattering_by_density_of_states_microvolt_per_K": {"300 K": [-367, -181, -50, null], "600 K": [-458, -264, -96, null], "900 K": [-510, -313, -133, null]}, "seebeck_coefficient_by_axis_microvolt_per_K": {"a": {"300 K": [-416, -224, -74, null], "600 K": [-506, -310, -133, null], "900 K": [-559, -362, -176, null]}, "c": {"300 K": [-416, -224, -74, null], "600 K": [-506, -310, -133, null], "900 K": [-559, -362, -176, null]}}, "conductivity_over_relaxation_time_1e18_per_ohm_m_s": {"300 K": [0.051, 0.51, 4.9, null], "600 K": [0.05, 0.49, 4.8, null], "900 K": [0.048, 0.48, 4.7, null]}, "conductivity_over_relaxation_time_by_axis_1e18_per_ohm_m_s": {"a": {"300 K": [0.051, 0.51, 4.9, null], "600 K": [0.05, 0.49, 4.8, null], "900 K": [0.048, 0.48, 4.7, null]}, "c": {"300 K": [0.051, 0.5, 4.9, null], "600 K": [0.049, 0.49, 4.8, null], "900 K": [0.048, 0.48, 4.7, null]}}, "fermi_level_above_the_conduction_band_bottom_eV": {"300 K": [-0.06, 0.01, 0.14, null], "600 K": [-0.17, -0.05, 0.12, null], "900 K": [-0.31, -0.13, 0.09, null]}, "conductivity_mass_in_electron_masses": {"300 K": [0.56, 0.56, 0.57, null], "600 K": [0.57, 0.57, 0.58, null], "900 K": [0.58, 0.58, 0.6, null]}, "seebeck_mass_in_electron_masses": {"300 K": [0.55, 0.55, 0.55, null], "600 K": [0.55, 0.55, 0.56, null], "900 K": [0.55, 0.55, 0.56, null]}, "highest_power_factor_over_relaxation_time_1e10_W_per_m_K2_s": {"300 K": 3.1, "600 K": 8.5, "900 K": 15}, "doping_at_that_power_factor_per_cm3": {"300 K": 4e+19, "600 K": 1e+20, "900 K": 2e+20}, "seebeck_coefficient_at_that_power_factor_microvolt_per_K": {"300 K": -129, "600 K": -135, "900 K": -138}, "gap_of_these_bands_eV": 7.62}, "ground_state": {"method": "r²SCAN", "program": "dft", "energy_above_hull_meV_per_atom": 10, "magnetic_order": "none"}, "notes_on_the_results": {"notes": ["The bands have a gap of 7.62 eV, against a gap of 7.62 eV without spin–orbit coupling.", "Within 0.3 eV of their bottom, the conduction bands have minima at Γ (one valley).", "A null Seebeck coefficient at one doping is where the Fermi level would lie over 0.5 eV beyond the gap, which wasn't calculated."]}, "run_times": {"this_property": ["r²SCAN+SOC single point with band energies, 3 runs (12 atoms, 75 k-points): from 8 s (bands at 16 k-points) to 19 s (bands at 84 k-points) on 16 vCPUs (AMD EPYC), summing to 38 s.", "BoltzTraP2, band interpolation and Boltzmann transport (12 atoms, 19 bands, 99 irreducible k-points): 9 s on 4 vCPUs (Intel Xeon).", "BoltzTraP2, band interpolation and search for valleys (12 atoms, 19 bands, 99 irreducible k-points): 3 s on 4 vCPUs (Intel Xeon).", "Together these used 11 vCPU-minutes."]}}